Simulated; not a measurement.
{"material": "amorphous Sc₀.₇Tm₀.₃O₁.₅ on 4H-SiC", "family": "amorphous insulators on GaN and silicon carbide", "design": {"channel": "4H-SiC", "host": "Sc", "guest": "Tm", "share": 0.3, "nitrogen": 0}, "what": "one periodic stack of amorphous Sc₀.₇Tm₀.₃O₁.₅ and 4H-SiC(0001), with two interfaces", "formula": "Sc28Tm12C120H24O72Si120", "method": "Quenched from the melt with the learned potential PET-MAD, and partly relaxed in r²SCAN (our DFT code) with the channel's inner planes held. The barriers use this stack's line-up, HSE06 edges for the channel, and dielectric-dependent PBE0 edges for the vibrating glass. The channel is two mirrored halves, whose backs are capped with hydrogen and face each other across a gap.", "check_against_measurements": {"summary": "Barriers for holes were compared with 18 photoemission values from three groups, mostly of simple oxides on GaN. A change of insulator within one group's values was 0.63 eV off, against 1.03 eV for predicting no change, but among the metal oxides alone it was hardly better than predicting no change. Barriers for electrons failed the same check (1.6 eV off, no better than no change), and oxynitrides, the interface's own dipole and the other properties are unchecked.", "properties": {"barrier for holes": {"bar": "missed, with an error in a change of 0.63 eV, where 0.5 was allowed and predicting no change gives 1.03", "least_change_taken_as_resolved": "0.65 eV"}}, "failed": {"barrier for electrons": "an error in a change of 1.63 eV, against a bar of 0.50 and 1.60 for predicting no change"}}, "known_limit": "Against 12 measured cases on GaN and SiC, ten of this method's conduction edges were within about 0.8 eV, as often high as low. MgO's was about 3 eV too low, and that of an oxide of Al and Ti 1.5 eV too high. So a change in the barrier for electrons between insulators was no better than predicting none. Where our DFT code holds a lanthanide's 4f shell in the core, it uses pslibrary's PAW files with an added f projector. That projector was set by agreement with VASP, so a repeat in VASP isn't wholly independent.", "caveats": ["The learned potential treated Tm as Lu. DFT has Tm with its 4f shell in the core, so the edges leave out any 4f levels.", "By our own rule, a cell is partly crystallised if its cations' strongest Bragg peak is over half a perfect crystal's. Glassy ones have 0.15 to 0.4 of it, and some lie between.", "The hybrid's gaps of these glasses can miss those of real films by about 2 eV either way. Silica's is 9.9 eV against a measured 8.9 (Afanas'ev and Stesmans, 2000), and MgO's barriers on GaN are 2.3 eV for holes and 0.1 for electrons, against a measured 1.2 and 2.8 (Supardan and colleagues, 2019)."], "quench_ps": 13.8, "partly_crystallised": false, "strongest_bragg_peak_of_the_cations": 0.252, "barriers_ev": {"electrons": 0.096, "holes": 2.663}, "r2scan_gap_at_one_k_point_ev": 1.865, "largest_force_left_ev_angstrom": 0.519, "structure_from_learned_potential": {"lattice_angstrom": [[9.228, 5.328, 0.0], [-9.228, 5.328, 0.0], [0.0, 0.0, 46.877]], "sites_fractional": [["Si", 0.9977, 0.5025, 0.5861], ["Si", 0.1642, 0.8388, 0.5862], ["Si", 0.9981, 0.0021, 0.5847], ["Si", 0.1656, 0.3374, 0.5869], ["Si", 0.3319, 0.6689, 0.5849], ["Si", 0.3311, 0.168, 0.5834], ["Si", 0.4986, 0.4974, 0.5849], ["Si", 0.6635, 0.8315, 0.5841], ["Si", 0.4987, 0.0014, 0.5848], ["Si", 0.6654, 0.3342, 0.5836], ["Si", 0.8297, 0.666, 0.5848], ["Si", 0.8306, 0.17, 0.5838], ["C", 0.1642, 0.6697, 0.5726], ["C", 0.3311, 0.0005, 0.5714], ["C", 0.1642, 0.1697, 0.5716], ["C", 0.3326, 0.5012, 0.572], ["C", 0.4985, 0.8341, 0.571], ["C", 0.4985, 0.3331, 0.5705], ["C", 0.6641, 0.6656, 0.5711], ["C", 0.8307, 0.001, 0.5716], ["C", 0.6643, 0.1675, 0.5706], ["C", 0.8328, 0.5013, 0.5712], ["C", 0.9971, 0.8345, 0.5716], ["C", 0.9998, 0.337, 0.5719], ["Si", 0.1659, 0.6672, 0.5316], ["Si", 0.3327, 0.9996, 0.5311], ["Si", 0.166, 0.1675, 0.5312], ["Si", 0.3331, 0.5, 0.5315], ["Si", 0.4996, 0.8332, 0.5309], ["Si", 0.4997, 0.3334, 0.5306], ["Si", 0.6661, 0.6663, 0.531], ["Si", 0.8329, 0.0001, 0.531], ["Si", 0.6661, 0.1666, 0.5307], ["Si", 0.8337, 0.5003, 0.531], ["Si", 0.9997, 0.8335, 0.5312], ["Si", 0.0004, 0.3345, 0.5314], ["C", 0.1667, 0.5, 0.5176], ["C", 0.3333, 0.8333, 0.5176], ["C", 0.1667, 1.0, 0.5176], ["C", 0.3333, 0.3333, 0.5176], ["C", 0.5, 0.6667, 0.5176], ["C", 0.5, 0.1667, 0.5176], ["C", 0.6667, 0.5, 0.5176], ["C", 0.8333, 0.8333, 0.5176], ["C", 0.6667, 1.0, 0.5176], ["C", 0.8333, 0.3333, 0.5176], ["C", 0.0, 0.6667, 0.5176], ["C", 0.0, 0.1667, 0.5176], ["Si", 0.1667, 0.5, 0.4772], ["Si", 0.3333, 0.8333, 0.4772], ["Si", 0.1667, 1.0, 0.4772], ["Si", 0.3333, 0.3333, 0.4772], ["Si", 0.5, 0.6667, 0.4772], ["Si", 0.5, 0.1667, 0.4772], ["Si", 0.6667, 0.5, 0.4772], ["Si", 0.8333, 0.8333, 0.4772], ["Si", 0.6667, 1.0, 0.4772], ["Si", 0.8333, 0.3333, 0.4772], ["Si", 0.0, 0.6667, 0.4772], ["Si", 0.0, 0.1667, 0.4772], ["C", 0.1667, 0.6667, 0.4637], ["C", 0.3333, 0.0, 0.4637], ["C", 0.1667, 0.1667, 0.4637], ["C", 0.3333, 0.5, 0.4637], ["C", 0.5, 0.8333, 0.4637], ["C", 0.5, 0.3333, 0.4637], ["C", 0.6667, 0.6667, 0.4637], ["C", 0.8333, 0.0, 0.4637], ["C", 0.6667, 0.1667, 0.4637], ["C", 0.8333, 0.5, 0.4637], ["C", 0.0, 0.8333, 0.4637], ["C", 0.0, 0.3333, 0.4637], ["Si", 0.1667, 0.6667, 0.4234], ["Si", 0.3333, 0.0, 0.4234], ["Si", 0.1667, 0.1667, 0.4234], ["Si", 0.3333, 0.5, 0.4234], ["Si", 0.5, 0.8333, 0.4234], ["Si", 0.5, 0.3333, 0.4234], ["Si", 0.6667, 0.6667, 0.4234], ["Si", 0.8333, 0.0, 0.4234], ["Si", 0.6667, 0.1667, 0.4234], ["Si", 0.8333, 0.5, 0.4234], ["Si", 0.0, 0.8333, 0.4234], ["Si", 0.0, 0.3333, 0.4234], ["C", 1.0, 0.5, 0.4101], ["C", 0.1667, 0.8333, 0.4101], ["C", 0.0, 0.0, 0.4101], ["C", 0.1667, 0.3333, 0.4101], ["C", 0.3333, 0.6667, 0.4101], ["C", 0.3333, 0.1667, 0.4101], ["C", 0.5, 0.5, 0.4101], ["C", 0.6667, 0.8333, 0.4101], ["C", 0.5, 1.0, 0.4101], ["C", 0.6667, 0.3333, 0.4101], ["C", 0.8333, 0.6667, 0.4101], ["C", 0.8333, 0.1667, 0.4101], ["Si", 1.0, 0.5, 0.3697], ["Si", 0.1667, 0.8333, 0.3697], ["Si", 0.0, 0.0, 0.3697], ["Si", 0.1667, 0.3333, 0.3697], ["Si", 0.3333, 0.6667, 0.3697], ["Si", 0.3333, 0.1667, 0.3697], ["Si", 0.5, 0.5, 0.3697], ["Si", 0.6667, 0.8333, 0.3697], ["Si", 0.5, 1.0, 0.3697], ["Si", 0.6667, 0.3333, 0.3697], ["Si", 0.8333, 0.6667, 0.3697], ["Si", 0.8333, 0.1667, 0.3697], ["C", 0.1667, 0.6667, 0.3563], ["C", 0.3333, 0.0, 0.3563], ["C", 0.1667, 0.1667, 0.3563], ["C", 0.3333, 0.5, 0.3563], ["C", 0.5, 0.8333, 0.3563], ["C", 0.5, 0.3333, 0.3563], ["C", 0.6667, 0.6667, 0.3563], ["C", 0.8333, 0.0, 0.3563], ["C", 0.6667, 0.1667, 0.3563], ["C", 0.8333, 0.5, 0.3563], ["C", 0.0, 0.8333, 0.3563], ["C", 0.0, 0.3333, 0.3563], ["H", 0.1667, 0.6667, 0.3335], ["H", 0.3333, 0.0, 0.3335], ["H", 0.1667, 0.1667, 0.3335], ["H", 0.3333, 0.5, 0.3335], ["H", 0.5, 0.8333, 0.3335], ["H", 0.5, 0.3333, 0.3335], ["H", 0.6667, 0.6667, 0.3335], ["H", 0.8333, 0.0, 0.3335], ["H", 0.6667, 0.1667, 0.3335], ["H", 0.8333, 0.5, 0.3335], ["H", 0.0, 0.8333, 0.3335], ["H", 0.0, 0.3333, 0.3335], ["Si", 0.0015, 0.5012, 0.9984], ["Si", 0.1702, 0.8315, 0.9995], ["Si", 0.0026, 0.0019, 0.9971], ["Si", 0.168, 0.3362, 0.9991], ["Si", 0.335, 0.6701, 0.0021], ["Si", 0.3337, 0.1646, 0.9996], ["Si", 0.4976, 0.5031, 0.002], ["Si", 0.6694, 0.8355, 0.9985], ["Si", 0.5049, 0.0045, 0.0003], ["Si", 0.6675, 0.3335, 0.0019], ["Si", 0.8325, 0.6681, 0.9987], ["Si", 0.8353, 0.1693, 0.998], ["C", 0.1663, 0.666, 0.014], ["C", 0.3353, 0.0, 0.0134], ["C", 0.1672, 0.1668, 0.0124], ["C", 0.3321, 0.5017, 0.0145], ["C", 0.5044, 0.837, 0.0132], ["C", 0.499, 0.3342, 0.0133], ["C", 0.6678, 0.6693, 0.0135], ["C", 0.8361, 0.0017, 0.0116], ["C", 0.67, 0.1684, 0.014], ["C", 0.8349, 0.5028, 0.0127], ["C", 0.0017, 0.8347, 0.0115], ["C", 0.0003, 0.3345, 0.0125], ["Si", 0.1661, 0.6662, 0.0538], ["Si", 0.3335, 0.9999, 0.0536], ["Si", 0.1661, 0.1661, 0.053], ["Si", 0.3325, 0.4999, 0.0542], ["Si", 0.5013, 0.8343, 0.0537], ["Si", 0.4994, 0.3331, 0.0538], ["Si", 0.6673, 0.6676, 0.0537], ["Si", 0.8342, 0.0005, 0.0527], ["Si", 0.6676, 0.1668, 0.0539], ["Si", 0.8342, 0.5009, 0.0533], ["Si", 0.0002, 0.8339, 0.0528], ["Si", 0.9998, 0.3334, 0.053], ["C", 0.1667, 0.5, 0.067], ["C", 0.3333, 0.8333, 0.067], ["C", 0.1667, 1.0, 0.067], ["C", 0.3333, 0.3333, 0.067], ["C", 0.5, 0.6667, 0.067], ["C", 0.5, 0.1667, 0.067], ["C", 0.6667, 0.5, 0.067], ["C", 0.8333, 0.8333, 0.067], ["C", 0.6667, 1.0, 0.067], ["C", 0.8333, 0.3333, 0.067], ["C", 0.0, 0.6667, 0.067], ["C", 0.0, 0.1667, 0.067], ["Si", 0.1667, 0.5, 0.1074], ["Si", 0.3333, 0.8333, 0.1074], ["Si", 0.1667, 1.0, 0.1074], ["Si", 0.3333, 0.3333, 0.1074], ["Si", 0.5, 0.6667, 0.1074], ["Si", 0.5, 0.1667, 0.1074], ["Si", 0.6667, 0.5, 0.1074], ["Si", 0.8333, 0.8333, 0.1074], ["Si", 0.6667, 1.0, 0.1074], ["Si", 0.8333, 0.3333, 0.1074], ["Si", 0.0, 0.6667, 0.1074], ["Si", 0.0, 0.1667, 0.1074], ["C", 0.1667, 0.6667, 0.1209], ["C", 0.3333, 0.0, 0.1209], ["C", 0.1667, 0.1667, 0.1209], ["C", 0.3333, 0.5, 0.1209], ["C", 0.5, 0.8333, 0.1209], ["C", 0.5, 0.3333, 0.1209], ["C", 0.6667, 0.6667, 0.1209], ["C", 0.8333, 0.0, 0.1209], ["C", 0.6667, 0.1667, 0.1209], ["C", 0.8333, 0.5, 0.1209], ["C", 0.0, 0.8333, 0.1209], ["C", 0.0, 0.3333, 0.1209], ["Si", 0.1667, 0.6667, 0.1611], ["Si", 0.3333, 0.0, 0.1611], ["Si", 0.1667, 0.1667, 0.1611], ["Si", 0.3333, 0.5, 0.1611], ["Si", 0.5, 0.8333, 0.1611], ["Si", 0.5, 0.3333, 0.1611], ["Si", 0.6667, 0.6667, 0.1611], ["Si", 0.8333, 0.0, 0.1611], ["Si", 0.6667, 0.1667, 0.1611], ["Si", 0.8333, 0.5, 0.1611], ["Si", 0.0, 0.8333, 0.1611], ["Si", 0.0, 0.3333, 0.1611], ["C", 1.0, 0.5, 0.1744], ["C", 0.1667, 0.8333, 0.1744], ["C", 0.0, 0.0, 0.1744], ["C", 0.1667, 0.3333, 0.1744], ["C", 0.3333, 0.6667, 0.1744], ["C", 0.3333, 0.1667, 0.1744], ["C", 0.5, 0.5, 0.1744], ["C", 0.6667, 0.8333, 0.1744], ["C", 0.5, 1.0, 0.1744], ["C", 0.6667, 0.3333, 0.1744], ["C", 0.8333, 0.6667, 0.1744], ["C", 0.8333, 0.1667, 0.1744], ["Si", 1.0, 0.5, 0.2148], ["Si", 0.1667, 0.8333, 0.2148], ["Si", 0.0, 0.0, 0.2148], ["Si", 0.1667, 0.3333, 0.2148], ["Si", 0.3333, 0.6667, 0.2148], ["Si", 0.3333, 0.1667, 0.2148], ["Si", 0.5, 0.5, 0.2148], ["Si", 0.6667, 0.8333, 0.2148], ["Si", 0.5, 1.0, 0.2148], ["Si", 0.6667, 0.3333, 0.2148], ["Si", 0.8333, 0.6667, 0.2148], ["Si", 0.8333, 0.1667, 0.2148], ["C", 0.1667, 0.6667, 0.2283], ["C", 0.3333, 0.0, 0.2283], ["C", 0.1667, 0.1667, 0.2283], ["C", 0.3333, 0.5, 0.2283], ["C", 0.5, 0.8333, 0.2283], ["C", 0.5, 0.3333, 0.2283], ["C", 0.6667, 0.6667, 0.2283], ["C", 0.8333, 0.0, 0.2283], ["C", 0.6667, 0.1667, 0.2283], ["C", 0.8333, 0.5, 0.2283], ["C", 0.0, 0.8333, 0.2283], ["C", 0.0, 0.3333, 0.2283], ["H", 0.1667, 0.6667, 0.2511], ["H", 0.3333, 0.0, 0.2511], ["H", 0.1667, 0.1667, 0.2511], ["H", 0.3333, 0.5, 0.2511], ["H", 0.5, 0.8333, 0.2511], ["H", 0.5, 0.3333, 0.2511], ["H", 0.6667, 0.6667, 0.2511], ["H", 0.8333, 0.0, 0.2511], ["H", 0.6667, 0.1667, 0.2511], ["H", 0.8333, 0.5, 0.2511], ["H", 0.0, 0.8333, 0.2511], ["H", 0.0, 0.3333, 0.2511], ["O", 0.3529, 0.2618, 0.8566], ["O", 0.4216, 0.3594, 0.9151], ["O", 0.4442, 0.6481, 0.6671], ["Tm", 0.6378, 0.4804, 0.9414], ["O", 0.761, 0.9967, 0.7819], ["O", 0.6741, 0.8889, 0.8389], ["O", 0.6624, 0.3292, 0.9667], ["Sc", 0.8685, 0.0547, 0.6463], ["O", 0.9894, 0.5053, 0.6219], ["O", 0.9763, 0.5929, 0.8596], ["O", 0.0445, 0.897, 0.7962], ["O", 0.9163, 0.5767, 0.8027], ["Sc", 0.6573, 0.0833, 0.6919], ["O", 0.0114, 0.5127, 0.9637], ["O", 0.1873, 0.8239, 0.9649], ["O", 0.8826, 0.2257, 0.6728], ["O", 0.8219, 0.66, 0.6197], ["O", 0.333, 0.6744, 0.6198], ["O", 0.5072, 0.4851, 0.6198], ["Tm", 0.7802, 0.1018, 0.8222], ["O", 0.0032, 0.002, 0.9612], ["Sc", 0.4736, 0.2331, 0.8916], ["Sc", 0.1397, 0.8684, 0.8906], ["O", 0.8292, 0.1786, 0.6188], ["O", 0.1635, 0.6227, 0.6768], ["Tm", 0.5061, 0.4188, 0.8299], ["Sc", 0.0861, 0.8801, 0.7541], ["O", 0.3239, 0.5825, 0.9138], ["O", 0.8665, 0.2514, 0.8565], ["Sc", 0.676, 0.7764, 0.8711], ["Sc", 0.3353, 0.4412, 0.8878], ["O", 0.5189, 0.0978, 0.9119], ["Tm", 0.7668, 0.2279, 0.7554], ["O", 0.6524, 0.6651, 0.9134], ["Sc", 0.6494, 0.652, 0.6463], ["O", 0.8156, 0.6667, 0.9635], ["Sc", 0.1734, 0.0378, 0.6473], ["O", 0.5023, 0.7029, 0.7246], ["Sc", 0.1824, 0.6374, 0.9398], ["O", 0.5647, 0.469, 0.6743], ["O", 0.2614, 0.0582, 0.7411], ["Tm", 0.8217, 0.863, 0.809], ["Sc", 0.4449, 0.2379, 0.7559], ["O", 0.5157, 0.0202, 0.9652], ["Sc", 0.0092, 0.742, 0.8303], ["O", 0.8257, 0.9564, 0.8972], ["Sc", 0.8209, 0.3355, 0.6466], ["O", 0.9572, 0.3797, 0.7314], ["O", 0.3298, 0.1698, 0.6184], ["Sc", 0.0289, 0.5792, 0.7131], ["O", 0.9428, 0.7647, 0.9073], ["O", 0.8238, 0.1704, 0.9633], ["O", 0.8235, 0.7406, 0.6711], ["Sc", 0.9546, 0.8867, 0.6962], ["O", 0.1676, 0.3513, 0.6216], ["O", 0.8207, 0.7356, 0.8469], ["O", 0.1768, 0.3398, 0.9649], ["Tm", 0.6589, 0.3875, 0.7051], ["Sc", 0.351, 0.7323, 0.7032], ["Sc", 0.8491, 0.4096, 0.8335], ["O", 0.1218, 0.8785, 0.6797], ["O", 0.7773, 0.0749, 0.7247], ["Sc", 0.6813, 0.1922, 0.9402], ["O", 0.9388, 0.929, 0.7371], ["O", 0.4418, 0.9207, 0.6834], ["O", 0.693, 0.3814, 0.9085], ["O", 0.7161, 0.7022, 0.7774], ["Sc", 0.953, 0.1422, 0.8757], ["O", 0.6355, 0.2437, 0.6707], ["Tm", 0.7111, 0.8624, 0.7455], ["O", 0.2233, 0.7811, 0.7265], ["Sc", 0.4964, 0.2952, 0.6458], ["O", 0.331, 0.1517, 0.9645], ["O", 0.4699, 0.3825, 0.7283], ["O", 0.0004, 0.0099, 0.6198], ["Tm", 0.197, 0.1018, 0.8257], ["Sc", 0.2344, 0.5123, 0.6512], ["Tm", 0.9942, 0.6842, 0.6505], ["O", 0.3806, 0.2544, 0.7967], ["O", 0.2237, 0.4102, 0.6927], ["Sc", 0.8038, 0.5783, 0.7694], ["O", 0.937, 0.6748, 0.7368], ["Sc", 0.5003, 0.8474, 0.6441], ["O", 0.2519, 0.0619, 0.9087], ["Tm", 0.8003, 0.5745, 0.8828], ["O", 0.1537, 0.8522, 0.6213], ["O", 0.7746, 0.2671, 0.8002], ["Tm", 0.1917, 0.1972, 0.9367], ["Tm", 0.0145, 0.2373, 0.7061], ["O", 0.9849, 0.0861, 0.8336], ["O", 0.686, 0.3816, 0.7545], ["O", 0.4989, 0.5697, 0.8591], ["Sc", 0.4882, 0.6622, 0.9414], ["O", 0.6664, 0.3328, 0.6185], ["O", 0.6703, 0.4006, 0.8493], ["Sc", 0.4346, 0.5073, 0.7023], ["O", 0.554, 0.1512, 0.7254], ["O", 0.3429, 0.1501, 0.6737], ["Sc", 0.3437, 0.9851, 0.9393], ["O", 0.6873, 0.9437, 0.6679], ["O", 0.1321, 0.2665, 0.8958], ["Sc", 0.8425, 0.841, 0.9339], ["O", 0.023, 0.0738, 0.6761], ["O", 0.8725, 0.5022, 0.6814], ["O", 0.668, 0.827, 0.963], ["O", 0.2485, 0.8028, 0.9127], ["O", 0.5, 0.9961, 0.6192], ["O", 0.1737, 0.9205, 0.8486], ["Sc", 0.3263, 0.0056, 0.7034], ["O", 0.3437, 0.6781, 0.967], ["O", 0.4908, 0.5116, 0.9669], ["O", 0.6602, 0.824, 0.6195]]}, "structure_after_r2scan": {"lattice_angstrom": [[9.228, 5.328, 0.0], [-9.228, 5.328, 0.0], [0.0, 0.0, 46.877]], "sites_fractional": [["Si", 0.9985, 0.4996, 0.5855], ["Si", 0.1659, 0.8364, 0.5856], ["Si", 0.0007, 0.9999, 0.5841], ["Si", 0.1666, 0.3346, 0.5865], ["Si", 0.3335, 0.6663, 0.5849], ["Si", 0.3331, 0.1665, 0.5832], ["Si", 0.4999, 0.4955, 0.5851], ["Si", 0.6658, 0.8295, 0.5838], ["Si", 0.5002, 0.9992, 0.585], ["Si", 0.6677, 0.3324, 0.5835], ["Si", 0.8315, 0.6644, 0.5844], ["Si", 0.8321, 0.1671, 0.5835], ["C", 0.166, 0.6675, 0.5727], ["C", 0.3331, 0.9991, 0.5714], ["C", 0.1663, 0.1681, 0.5715], ["C", 0.3338, 0.4992, 0.5721], ["C", 0.4999, 0.8322, 0.5712], ["C", 0.5005, 0.3318, 0.5708], ["C", 0.6653, 0.6635, 0.5711], ["C", 0.8328, 0.9991, 0.5715], ["C", 0.6657, 0.1654, 0.5707], ["C", 0.8339, 0.4997, 0.5711], ["C", 0.9987, 0.8324, 0.5713], ["C", 0.0006, 0.3344, 0.5718], ["Si", 0.1662, 0.6668, 0.5315], ["Si", 0.3331, 0.9994, 0.531], ["Si", 0.1665, 0.1673, 0.5311], ["Si", 0.3334, 0.4996, 0.5314], ["Si", 0.4998, 0.833, 0.531], ["Si", 0.5001, 0.3332, 0.5307], ["Si", 0.6661, 0.6658, 0.5309], ["Si", 0.8332, 0.9997, 0.5309], ["Si", 0.6662, 0.1662, 0.5307], ["Si", 0.8337, 0.4999, 0.5309], ["Si", 0.9998, 0.833, 0.531], ["Si", 0.0005, 0.334, 0.5313], ["C", 0.1667, 0.5, 0.5176], ["C", 0.3333, 0.8333, 0.5176], ["C", 0.1667, 1.0, 0.5176], ["C", 0.3333, 0.3333, 0.5176], ["C", 0.5, 0.6667, 0.5176], ["C", 0.5, 0.1667, 0.5176], ["C", 0.6667, 0.5, 0.5176], ["C", 0.8333, 0.8333, 0.5176], ["C", 0.6667, 1.0, 0.5176], ["C", 0.8333, 0.3333, 0.5176], ["C", 0.0, 0.6667, 0.5176], ["C", 0.0, 0.1667, 0.5176], ["Si", 0.1667, 0.5, 0.4772], ["Si", 0.3333, 0.8333, 0.4772], ["Si", 0.1667, 1.0, 0.4772], ["Si", 0.3333, 0.3333, 0.4772], ["Si", 0.5, 0.6667, 0.4772], ["Si", 0.5, 0.1667, 0.4772], ["Si", 0.6667, 0.5, 0.4772], ["Si", 0.8333, 0.8333, 0.4772], ["Si", 0.6667, 1.0, 0.4772], ["Si", 0.8333, 0.3333, 0.4772], ["Si", 0.0, 0.6667, 0.4772], ["Si", 0.0, 0.1667, 0.4772], ["C", 0.1667, 0.6667, 0.4637], ["C", 0.3333, 0.0, 0.4637], ["C", 0.1667, 0.1667, 0.4637], ["C", 0.3333, 0.5, 0.4637], ["C", 0.5, 0.8333, 0.4637], ["C", 0.5, 0.3333, 0.4637], ["C", 0.6667, 0.6667, 0.4637], ["C", 0.8333, 0.0, 0.4637], ["C", 0.6667, 0.1667, 0.4637], ["C", 0.8333, 0.5, 0.4637], ["C", 0.0, 0.8333, 0.4637], ["C", 0.0, 0.3333, 0.4637], ["Si", 0.1667, 0.6667, 0.4234], ["Si", 0.3333, 0.0, 0.4234], ["Si", 0.1667, 0.1667, 0.4234], ["Si", 0.3333, 0.5, 0.4234], ["Si", 0.5, 0.8333, 0.4234], ["Si", 0.5, 0.3333, 0.4234], ["Si", 0.6667, 0.6667, 0.4234], ["Si", 0.8333, 0.0, 0.4234], ["Si", 0.6667, 0.1667, 0.4234], ["Si", 0.8333, 0.5, 0.4234], ["Si", 0.0, 0.8333, 0.4234], ["Si", 0.0, 0.3333, 0.4234], ["C", 1.0, 0.5, 0.4101], ["C", 0.1667, 0.8333, 0.4101], ["C", 0.0, 0.0, 0.4101], ["C", 0.1667, 0.3333, 0.4101], ["C", 0.3333, 0.6667, 0.4101], ["C", 0.3333, 0.1667, 0.4101], ["C", 0.5, 0.5, 0.4101], ["C", 0.6667, 0.8333, 0.4101], ["C", 0.5, 1.0, 0.4101], ["C", 0.6667, 0.3333, 0.4101], ["C", 0.8333, 0.6667, 0.4101], ["C", 0.8333, 0.1667, 0.4101], ["Si", 1.0, 0.5, 0.3697], ["Si", 0.1667, 0.8333, 0.3697], ["Si", 0.0, 0.0, 0.3697], ["Si", 0.1667, 0.3333, 0.3697], ["Si", 0.3333, 0.6667, 0.3697], ["Si", 0.3333, 0.1667, 0.3697], ["Si", 0.5, 0.5, 0.3697], ["Si", 0.6667, 0.8333, 0.3697], ["Si", 0.5, 1.0, 0.3697], ["Si", 0.6667, 0.3333, 0.3697], ["Si", 0.8333, 0.6667, 0.3697], ["Si", 0.8333, 0.1667, 0.3697], ["C", 0.1667, 0.6667, 0.3563], ["C", 0.3333, 0.0, 0.3563], ["C", 0.1667, 0.1667, 0.3563], ["C", 0.3333, 0.5, 0.3563], ["C", 0.5, 0.8333, 0.3563], ["C", 0.5, 0.3333, 0.3563], ["C", 0.6667, 0.6667, 0.3563], ["C", 0.8333, 0.0, 0.3563], ["C", 0.6667, 0.1667, 0.3563], ["C", 0.8333, 0.5, 0.3563], ["C", 0.0, 0.8333, 0.3563], ["C", 0.0, 0.3333, 0.3563], ["H", 0.1667, 0.6667, 0.3335], ["H", 0.3333, 0.0, 0.3335], ["H", 0.1667, 0.1667, 0.3335], ["H", 0.3333, 0.5, 0.3335], ["H", 0.5, 0.8333, 0.3335], ["H", 0.5, 0.3333, 0.3335], ["H", 0.6667, 0.6667, 0.3335], ["H", 0.8333, 0.0, 0.3335], ["H", 0.6667, 0.1667, 0.3335], ["H", 0.8333, 0.5, 0.3335], ["H", 0.0, 0.8333, 0.3335], ["H", 0.0, 0.3333, 0.3335], ["Si", 0.9991, 0.4998, 0.9987], ["Si", 0.1666, 0.8296, 0.0005], ["Si", 0.0013, 0.0027, 0.9983], ["Si", 0.1669, 0.3366, 0.9991], ["Si", 0.3323, 0.6698, 0.0026], ["Si", 0.3308, 0.163, 0.9995], ["Si", 0.4989, 0.5026, 0.0011], ["Si", 0.6685, 0.8364, 0.0], ["Si", 0.5005, 0.003, 0.0008], ["Si", 0.665, 0.3347, 0.0008], ["Si", 0.8319, 0.669, 0.9992], ["Si", 0.8319, 0.1687, 0.998], ["C", 0.1638, 0.6644, 0.0144], ["C", 0.3322, 0.999, 0.0137], ["C", 0.1665, 0.1678, 0.0125], ["C", 0.3328, 0.5019, 0.0139], ["C", 0.5022, 0.8367, 0.0136], ["C", 0.4971, 0.3331, 0.0129], ["C", 0.6669, 0.669, 0.0137], ["C", 0.835, 0.0029, 0.0122], ["C", 0.6671, 0.1692, 0.0135], ["C", 0.833, 0.5023, 0.0125], ["C", 0.0001, 0.8349, 0.0121], ["C", 0.9985, 0.3335, 0.0124], ["Si", 0.1656, 0.6657, 0.0541], ["Si", 0.333, 0.9998, 0.0538], ["Si", 0.1662, 0.1664, 0.0531], ["Si", 0.3329, 0.4999, 0.0539], ["Si", 0.5009, 0.8342, 0.0539], ["Si", 0.499, 0.3329, 0.0536], ["Si", 0.6669, 0.6672, 0.0537], ["Si", 0.834, 0.0008, 0.0531], ["Si", 0.6671, 0.1672, 0.0536], ["Si", 0.8336, 0.5006, 0.0532], ["Si", 0.9999, 0.8337, 0.0531], ["Si", 0.9995, 0.3331, 0.053], ["C", 0.1667, 0.5, 0.067], ["C", 0.3333, 0.8333, 0.067], ["C", 0.1667, 1.0, 0.067], ["C", 0.3333, 0.3333, 0.067], ["C", 0.5, 0.6667, 0.067], ["C", 0.5, 0.1667, 0.067], ["C", 0.6667, 0.5, 0.067], ["C", 0.8333, 0.8333, 0.067], ["C", 0.6667, 1.0, 0.067], ["C", 0.8333, 0.3333, 0.067], ["C", 0.0, 0.6667, 0.067], ["C", 0.0, 0.1667, 0.067], ["Si", 0.1667, 0.5, 0.1074], ["Si", 0.3333, 0.8333, 0.1074], ["Si", 0.1667, 1.0, 0.1074], ["Si", 0.3333, 0.3333, 0.1074], ["Si", 0.5, 0.6667, 0.1074], ["Si", 0.5, 0.1667, 0.1074], ["Si", 0.6667, 0.5, 0.1074], ["Si", 0.8333, 0.8333, 0.1074], ["Si", 0.6667, 1.0, 0.1074], ["Si", 0.8333, 0.3333, 0.1074], ["Si", 0.0, 0.6667, 0.1074], ["Si", 0.0, 0.1667, 0.1074], ["C", 0.1667, 0.6667, 0.1209], ["C", 0.3333, 0.0, 0.1209], ["C", 0.1667, 0.1667, 0.1209], ["C", 0.3333, 0.5, 0.1209], ["C", 0.5, 0.8333, 0.1209], ["C", 0.5, 0.3333, 0.1209], ["C", 0.6667, 0.6667, 0.1209], ["C", 0.8333, 0.0, 0.1209], ["C", 0.6667, 0.1667, 0.1209], ["C", 0.8333, 0.5, 0.1209], ["C", 0.0, 0.8333, 0.1209], ["C", 0.0, 0.3333, 0.1209], ["Si", 0.1667, 0.6667, 0.1611], ["Si", 0.3333, 0.0, 0.1611], ["Si", 0.1667, 0.1667, 0.1611], ["Si", 0.3333, 0.5, 0.1611], ["Si", 0.5, 0.8333, 0.1611], ["Si", 0.5, 0.3333, 0.1611], ["Si", 0.6667, 0.6667, 0.1611], ["Si", 0.8333, 0.0, 0.1611], ["Si", 0.6667, 0.1667, 0.1611], ["Si", 0.8333, 0.5, 0.1611], ["Si", 0.0, 0.8333, 0.1611], ["Si", 0.0, 0.3333, 0.1611], ["C", 1.0, 0.5, 0.1744], ["C", 0.1667, 0.8333, 0.1744], ["C", 0.0, 0.0, 0.1744], ["C", 0.1667, 0.3333, 0.1744], ["C", 0.3333, 0.6667, 0.1744], ["C", 0.3333, 0.1667, 0.1744], ["C", 0.5, 0.5, 0.1744], ["C", 0.6667, 0.8333, 0.1744], ["C", 0.5, 1.0, 0.1744], ["C", 0.6667, 0.3333, 0.1744], ["C", 0.8333, 0.6667, 0.1744], ["C", 0.8333, 0.1667, 0.1744], ["Si", 1.0, 0.5, 0.2148], ["Si", 0.1667, 0.8333, 0.2148], ["Si", 0.0, 0.0, 0.2148], ["Si", 0.1667, 0.3333, 0.2148], ["Si", 0.3333, 0.6667, 0.2148], ["Si", 0.3333, 0.1667, 0.2148], ["Si", 0.5, 0.5, 0.2148], ["Si", 0.6667, 0.8333, 0.2148], ["Si", 0.5, 1.0, 0.2148], ["Si", 0.6667, 0.3333, 0.2148], ["Si", 0.8333, 0.6667, 0.2148], ["Si", 0.8333, 0.1667, 0.2148], ["C", 0.1667, 0.6667, 0.2283], ["C", 0.3333, 0.0, 0.2283], ["C", 0.1667, 0.1667, 0.2283], ["C", 0.3333, 0.5, 0.2283], ["C", 0.5, 0.8333, 0.2283], ["C", 0.5, 0.3333, 0.2283], ["C", 0.6667, 0.6667, 0.2283], ["C", 0.8333, 0.0, 0.2283], ["C", 0.6667, 0.1667, 0.2283], ["C", 0.8333, 0.5, 0.2283], ["C", 0.0, 0.8333, 0.2283], ["C", 0.0, 0.3333, 0.2283], ["H", 0.1667, 0.6667, 0.2511], ["H", 0.3333, 0.0, 0.2511], ["H", 0.1667, 0.1667, 0.2511], ["H", 0.3333, 0.5, 0.2511], ["H", 0.5, 0.8333, 0.2511], ["H", 0.5, 0.3333, 0.2511], ["H", 0.6667, 0.6667, 0.2511], ["H", 0.8333, 0.0, 0.2511], ["H", 0.6667, 0.1667, 0.2511], ["H", 0.8333, 0.5, 0.2511], ["H", 0.0, 0.8333, 0.2511], ["H", 0.0, 0.3333, 0.2511], ["O", 0.3881, 0.222, 0.8539], ["O", 0.4251, 0.3538, 0.9164], ["O", 0.4578, 0.6413, 0.6675], ["Tm", 0.6558, 0.4942, 0.9367], ["O", 0.773, 0.9503, 0.7852], ["O", 0.7236, 0.8576, 0.8435], ["O", 0.659, 0.3354, 0.9654], ["Sc", 0.8743, 0.0462, 0.6452], ["O", 0.9893, 0.4998, 0.6213], ["O", 0.0131, 0.5442, 0.8561], ["O", 0.0859, 0.8646, 0.7952], ["O", 0.9746, 0.5525, 0.7983], ["Sc", 0.6712, 0.0698, 0.6919], ["O", 0.0063, 0.5067, 0.9639], ["O", 0.1759, 0.8154, 0.966], ["O", 0.8885, 0.2127, 0.6729], ["O", 0.8267, 0.6592, 0.6195], ["O", 0.3384, 0.6702, 0.6201], ["O", 0.5089, 0.4838, 0.6202], ["Tm", 0.7633, 0.0509, 0.8232], ["O", 0.001, 0.0031, 0.9622], ["Sc", 0.4517, 0.2045, 0.894], ["Sc", 0.097, 0.8553, 0.8914], ["O", 0.8313, 0.1706, 0.6187], ["O", 0.1823, 0.6138, 0.6768], ["Tm", 0.5352, 0.3911, 0.8284], ["Sc", 0.1115, 0.8482, 0.7518], ["O", 0.3242, 0.5821, 0.9147], ["O", 0.8888, 0.2168, 0.8524], ["Sc", 0.7359, 0.7456, 0.8756], ["Sc", 0.3635, 0.4579, 0.8899], ["O", 0.499, 0.0698, 0.9131], ["Tm", 0.7783, 0.2071, 0.7529], ["O", 0.6396, 0.6868, 0.916], ["Sc", 0.6575, 0.6487, 0.6461], ["O", 0.82, 0.6741, 0.9638], ["Sc", 0.1788, 0.0287, 0.6458], ["O", 0.5161, 0.6853, 0.7255], ["Sc", 0.1734, 0.6271, 0.9399], ["O", 0.5787, 0.461, 0.674], ["O", 0.2784, 0.0383, 0.7394], ["Tm", 0.867, 0.8403, 0.8108], ["Sc", 0.4625, 0.2201, 0.7541], ["O", 0.5024, 0.0138, 0.9657], ["Sc", 0.0587, 0.7091, 0.8296], ["O", 0.8993, 0.9528, 0.8974], ["Sc", 0.8269, 0.3252, 0.6458], ["O", 0.9665, 0.3615, 0.7296], ["O", 0.3339, 0.1683, 0.6183], ["Sc", 0.0432, 0.5603, 0.7111], ["O", 0.8795, 0.6933, 0.9038], ["O", 0.8147, 0.1667, 0.9633], ["O", 0.8306, 0.7263, 0.672], ["Sc", 0.9655, 0.8768, 0.6959], ["O", 0.1681, 0.3449, 0.6215], ["O", 0.8762, 0.7049, 0.8457], ["O", 0.1759, 0.3415, 0.9647], ["Tm", 0.6796, 0.3833, 0.7045], ["Sc", 0.3675, 0.7199, 0.7035], ["Sc", 0.8961, 0.3801, 0.8262], ["O", 0.1317, 0.8674, 0.6794], ["O", 0.7926, 0.0495, 0.725], ["Sc", 0.6644, 0.181, 0.9413], ["O", 0.9563, 0.9003, 0.7376], ["O", 0.4534, 0.9085, 0.6837], ["O", 0.6825, 0.351, 0.9068], ["O", 0.7469, 0.6746, 0.7793], ["Sc", 0.9958, 0.1295, 0.8713], ["O", 0.6437, 0.2324, 0.671], ["Tm", 0.7305, 0.8327, 0.7475], ["O", 0.2315, 0.7602, 0.7275], ["Sc", 0.5038, 0.2881, 0.6455], ["O", 0.3208, 0.1439, 0.9643], ["O", 0.4852, 0.3685, 0.7273], ["O", 0.006, 0.0049, 0.6193], ["Tm", 0.2286, 0.0678, 0.8236], ["Sc", 0.2513, 0.5058, 0.6506], ["Tm", 0.9968, 0.6753, 0.6492], ["O", 0.4048, 0.2295, 0.795], ["O", 0.2366, 0.3984, 0.6926], ["Sc", 0.8333, 0.5526, 0.7702], ["O", 0.9429, 0.643, 0.7351], ["Sc", 0.5064, 0.8421, 0.6434], ["O", 0.232, 0.049, 0.9093], ["Tm", 0.8245, 0.5104, 0.8764], ["O", 0.1565, 0.8476, 0.6209], ["O", 0.7941, 0.2247, 0.797], ["Tm", 0.1899, 0.1991, 0.9365], ["Tm", 0.0275, 0.2224, 0.7047], ["O", 0.0274, 0.0615, 0.8318], ["O", 0.6977, 0.3613, 0.7551], ["O", 0.5525, 0.5376, 0.8627], ["Sc", 0.4869, 0.6675, 0.9438], ["O", 0.6722, 0.3301, 0.6187], ["O", 0.7174, 0.3823, 0.8389], ["Sc", 0.4479, 0.494, 0.702], ["O", 0.5742, 0.1375, 0.7251], ["O", 0.3495, 0.1408, 0.6729], ["Sc", 0.3223, 0.9699, 0.9401], ["O", 0.696, 0.9309, 0.6675], ["O", 0.1628, 0.2778, 0.892], ["Sc", 0.8366, 0.8425, 0.9382], ["O", 0.031, 0.0621, 0.6751], ["O", 0.8868, 0.4904, 0.6797], ["O", 0.6701, 0.8333, 0.9644], ["O", 0.2007, 0.7832, 0.9128], ["O", 0.5027, 0.9927, 0.6196], ["O", 0.1872, 0.8918, 0.8515], ["Sc", 0.3366, 0.9959, 0.7007], ["O", 0.3366, 0.6801, 0.9674], ["O", 0.5043, 0.5145, 0.9658], ["O", 0.666, 0.8216, 0.6193]]}, "definitions": "The barrier for holes is the channel's valence edge less the insulator's, and that for electrons is the insulator's conduction edge less the channel's. By our own rule, the glass's valence edge passes over one filled level for every 20 anions, which in oxides usually puts it 0.2 to 0.7 eV under the highest, and with nitrogen can put it further. Its conduction edge passes over up to as many empty levels that are spread over fewer than ten atoms.", "run_times": ["r²SCAN and HSE06 on the channel's crystal in our DFT code (8 atoms): 8 s on 16 vCPUs (Intel Xeon).", "melt, quench and vibrations of the glass with PET-MAD, 6 runs (100 atoms): 911 to 2,059 s each on 4 vCPUs (AMD EPYC, Intel Xeon).", "r²SCAN relaxation of the glass in our DFT code, 6 runs (100 atoms): 179 to 598 s each on 16 vCPUs (Intel Xeon).", "levels of the glass in our DFT code, once with HSE06 and twice with dielectric-dependent PBE0, 6 runs (100 atoms): 353 to 1,110 s each on 16 vCPUs (Intel Xeon).", "melt and quench of the insulator on the channel with PET-MAD, 10 runs (280 atoms): 1,234 to 3,355 s each on 16 vCPUs (AMD EPYC).", "r²SCAN relaxation of the stack in our DFT code, 10 runs (376 atoms): 330 to 681 s each on 16 vCPUs (Intel Xeon)."]}